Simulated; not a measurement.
{"formula": "ScMg8Au6", "space_group": "R-3", "property": "orbital make-up of the electronic states", "method": {"name": "r²SCAN, with Löwdin's projections of the states", "program": "our DFT code", "known_error": "In our tests on 61 crystals, our DFT code and VASP agreed within 0.05 eV on a centre and 1 point on a share nine times in ten, but another choice of orbitals often changes a share by 10 to 60% of itself, and typically moves a centre by 0.1 eV, or by 0.3 for an early metal's d and 0.7 for a metal's p."}, "notes": ["Our DFT code projects the states on free atoms' orbitals, made orthogonal by Löwdin's method, and our own script averages over energy, so counts and shares are approximate.", "A shell's centre is the mean energy of the middle 80% of its filled states, over all its element's atoms, and its marks are the means around their 10% and 90% points. Its count includes its share of the bonds, so a formally empty shell has one too.", "Energies are from the Fermi level, and states are counted down to −12 eV, or −17 for Sc 3d. A shell may have gaps between its marks, so its centre is a mean and needn't be a level. Weight in a distant band can pull a mark far out, and the centre too.", "Densities of states are of both spins, and are converged to about 5%, except beside narrow peaks and in dips. Those at the Fermi level are averaged over about 0.1 eV, so beside a steep edge they take in its tail.", "The d shell of Sc is wide enough to take in part of the neighbours' states, so its weight in the filled states and at the Fermi level can be too high.", "These states are calculated without spin–orbit coupling, which would split Au 5d."], "caution": "Some of these results are doubtful; see the notes after them.", "values": {"filled_shells": {"Sc 3d": {"electrons_per_atom": 2.0, "centre_eV": -2.43, "lower_mark_eV": -5.9, "upper_mark_eV": -0.2}, "Au 5d": {"electrons_per_atom": 9.8, "centre_eV": -5.13, "lower_mark_eV": -5.9, "upper_mark_eV": -4.2}}, "states_at_the_fermi_level_per_eV_per_atom": 0.37, "mean_states_per_eV_per_atom_in_ranges_from_the_fermi_level": {"−1.5 to 0 eV": 0.37, "−0.3 to 0 eV": 0.45, "0 to 0.3 eV": 0.32, "0 to 1.5 eV": 0.35}, "shares_at_the_fermi_level_percent": {"Sc 3d": 16, "Au 5d": 3, "the rest": 80}, "states_at_the_fermi_level_per_eV_per_atom_of_its_element": {"Sc 3d": 0.9, "Au 5d": 0.032}}, "structure": {"cell": {"a": 7.889, "c": 16.849}, "sites": [["Sc", "3a", 0, 0, 0], ["Mg", "6c", 0, 0, 0.3334], ["Mg", "18f", 0.0008, 0.3335, 0.8832], ["Au", "18f", 0.0008, 0.3361, 0.0538]], "relaxed_in": "r²SCAN", "starting_structure": "a calculated one from the Alexandria database"}, "ground_state": {"method": "r²SCAN", "program": "our DFT code", "energy_above_hull_meV_per_atom": 35, "magnetic_order": "none"}, "notes_on_the_results": {"notes": ["Within 1.5 eV of the Fermi level the density of states, per eV and atom and averaged over about 0.1 eV, is highest (0.49) at −0.25 eV. Within 1.5 eV of the Fermi level it is lowest (0.26) at −0.90 eV.", "The rest of the states lies in shells that aren't named, such as most elements' outer s, or in no orbital, as between the atoms. At the Fermi level it is so large that the named shells are a poor description. Most metals' empty p shells aren't projected on, so their neighbours' counts and shares take in part of that weight."]}, "run_times": {"this_property": ["Our DFT code, r²SCAN single point with density of states (15 atoms, 6×6×6 k-mesh, 11×11×11 k-mesh for the density of states): 74 s on 16 vCPUs (Intel Xeon)."]}}